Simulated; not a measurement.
{"formula": "Nb2Co2Ga", "space_group": "P4/mbm", "property": "plasma frequency and Fermi velocity", "method": {"name": "r²SCAN", "program": "The DFT code and BoltzTraP2 26.3.1", "known_error": "In our tests on 28 metals, its plasma frequencies missed the measured ones by 13% in the median and were mostly too high, most of all in the magnets Fe and FeSn, at 1.7 and 2.6 times the measured."}, "notes": ["BoltzTraP2 interpolated the bands from 610 irreducible k-points. The sums over the Fermi surface are at 300 K, without spin–orbit coupling. The plasma frequency is Drude's, unscreened. All electrons are taken to have one mean free path λ, which isn't calculated. Correlations that make electrons heavier are left out.", "These are the figures of the magnetic order that is given, and can change much with that order.", "The remaining notes are on the crystal's structure and ground state.", "r²SCAN puts the magnetic metals Cr, Fe and Co too low in energy beside many of their compounds, so one that has been made can seem unstable, most of all where that element is among its competing phases.", "r²SCAN can give a metal moments that are too large, or that the real one lacks, and can choose the wrong order."], "structure": {"cell": {"a": 6.825, "c": 3.094}, "sites": [["Nb", "4g", 0.1718, 0.6718, 0], ["Co", "4h", 0.3709, 0.8709, 0.5], ["Ga", "2b", 0, 0, 0.5]], "relaxed_in": "r²SCAN", "starting_structure": "a calculated one from the Alexandria database"}, "values": {"plasma_frequency_eV": 2.48, "rms_fermi_velocity_1e5_m_per_s": 2.79, "resistivity_times_mean_free_path_1e-16_ohm_m2": 23.5, "lowest_plasma_frequency_eV": 2.22, "highest_plasma_frequency_eV": 2.94, "resistivity_times_mean_free_path_along_best_axis_1e-16_ohm_m2": 17.0, "resistivity_times_mean_free_path_along_worst_axis_1e-16_ohm_m2": 29.1}, "ground_state": {"method": "r²SCAN", "program": "dft", "energy_above_hull_meV_per_atom": 126, "magnetic_order": "antiferromagnetic"}, "notes_on_the_results": {"notes": ["The plasma frequency is 2.22 eV in the ab plane and 2.94 along c, with a root mean square of 2.48. On their own k-mesh, these sums have 0.44 states per eV and atom at the Fermi level.", "The resistivity times λ is 29.1 × 10⁻¹⁶ Ω m² in the ab plane and 17.0 along c, with a harmonic mean of 23.5."]}, "run_times": {"this_property": ["r²SCAN single point with band energies, 5 runs (10 atoms, 550 k-points, spin-polarised): from 22 s (bands at 99 k-points) to 58 s (bands at 610 k-points) on 16 vCPUs (Intel Xeon), summing to 2.8 min.", "BoltzTraP2, band interpolation and Boltzmann transport, 3 runs (10 atoms): from 5 s (12 bands, 610 irreducible k-points) to 7 s (12 bands, 240 irreducible k-points) on 4 vCPUs (Intel Xeon), summing to 18 s.", "Together these used 45 vCPU-minutes."]}}